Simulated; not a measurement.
{"formula": "Na4CaP2", "space_group": "R-3m", "property": "relaxed structure and formation energy", "method": {"name": "r²SCAN", "program": "dft", "known_error": "On compounds other than oxides and halides in our tests, it missed measured formation enthalpies by 0.06 eV per atom and volumes by 1.6% on average. Its competing phases and elements may have used any of our builds. Put on one zero, their energies agreed within 0.13 meV per atom in nine of ten, but about one magnetic run in fifty ended in another state."}, "notes": ["A learned potential took the relaxation's first steps, and DFT finished it. No distortion of lower symmetry was looked for, except any that an order of spins or orbitals brings, so the crystal may be unstable against one.", "The hull is built from a list of measured and predicted phases of these elements, in the same method. Most of those were relaxed by a learned potential and then loosely by DFT, which in a few left the potential's cell as it was.", "A label such as Na1 counts that element's sites, in the structure's order.", "The formation energy is relative to bcc Na, fcc Ca and black P (measured enthalpies usually start from red P or else from white P, which lies higher).", "Our list of phases has no other structure of this formula, so none was compared.", "The gap in r²SCAN is typically 20 to 30% too narrow, by our tests."], "structure": {"cell": {"a": 4.788, "c": 23.724}, "sites": [["Na", "6c", 0, 0, 0.1375], ["Na", "6c", 0, 0, 0.3995], ["Ca", "3a", 0, 0, 0], ["P", "6c", 0, 0, 0.2615]], "relaxed_in": "r²SCAN", "before_relaxation": {"source": "a calculated one from the Open Quantum Materials Database", "space_group": "R-3m", "cell": {"a": 4.772, "c": 23.716}, "sites": [["Na", "6c", 0, 0, 0.138], ["Na", "6c", 0, 0, 0.4046], ["Ca", "3a", 0, 0, 0], ["P", "6c", 0, 0, 0.2614]]}}, "values": {"formation_energy_eV_per_atom": -0.627, "energy_above_hull_meV_per_atom": 68, "cohesive_energy_eV_per_atom": 2.51, "band_gap_eV": 1.5, "gap_is_direct": false, "least_direct_gap_eV": 1.53, "density_g_per_cm3": 2.05, "volume_Å3_per_atom": 22.43, "magnetic_order": "none", "dimensions_of_bonding": 3, "is_polar": false, "nearest_neighbours_Å": {"Na–P": 2.77, "Na–Ca": 3.18}, "neighbours": {"Na1": "4 P (1 at 2.94 and 3 at 3.17 Å), 6 Na (3 at 3.09 and 3 at 3.24 Å) and 1 Ca at 3.26 Å [NaP₄ tetrahedron, angles 98 to 119°]", "Na2": "4 P (3 at 2.77 and 1 at 3.27 Å), 3 Ca at 3.18 Å and 3 Na at 3.24 Å", "Ca": "8 Na (6 at 3.18 and 2 at 3.26 Å) and 6 P at 3.25 Å [CaP₆ octahedron, angles 85 to 95°]", "P": "8 Na at 2.77 to 3.27 Å and 3 Ca at 3.25 Å"}, "lowest_mixture_of_other_formulas": [{"formula": "Na3P", "space_group": "P6_3/mmc", "share_of_atoms": 0.571, "formation_energy_eV_per_atom": -0.469, "structure_is_from": "the Materials Project"}, {"formula": "NaCaP", "space_group": "F-43m", "share_of_atoms": 0.429, "formation_energy_eV_per_atom": -0.996, "structure_is_by_analogy": true}], "energy_above_that_mixture_meV_per_atom": 68}, "notes_on_the_results": {"notes": ["Through its 4 P, Na1 shares a face with 1 Ca, edges with 6 Na, and corners with 16 Na (Na–P–Na 93 to 180°) and 9 Ca. Through its 4 P, Na2 shares faces with 3 Ca, edges with 6 Na, and corners with 16 Na (Na–P–Na 93 to 180°) and 3 Ca. Through its 6 P, Ca shares faces with 8 Na, edges with 6 Ca, and corners with 24 Na.", "No moments survive from a start with parallel spins.", "The band gap is indirect, from a point near k = (0.06, 0.06, 0) to Γ. At their nearest, the two edges' k-points lie 0.15 Å⁻¹ apart. The least direct gap lies at Γ. Here k is in the reciprocal axes of the conventional cell."]}, "run_times": {"relaxation_and_ground_state": ["The learned potential PET-MAD, first guess at the structure, which DFT may not use (7 atoms): 17 s on 4 vCPUs (Intel Xeon).", "r²SCAN single point, 2 runs (7 atoms): 8 s (256 k-points) and 11 s (64 k-points, spin-polarised) on 4 vCPUs (Intel Xeon).", "r²SCAN relaxation (7 atoms, 64 k-points, 5 steps): 10 s on 4 vCPUs (Intel Xeon).", "r²SCAN single point with band energies, 2 runs (7 atoms, 64 k-points): 6 s (bands at 18 k-points) and 9 s (bands at 48 k-points) on 4 vCPUs (Intel Xeon).", "Together these used 4.1 vCPU-minutes."]}}